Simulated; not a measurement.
{"formula": "Nb5Te4", "space_group": "I4/m", "property": "shifts of the vibrations at Γ with pressure", "method": {"name": "harmonic modes at Γ, from force constants by perturbation theory in r²SCAN, in cells with 2% less and more volume, with the shape and atoms relaxed", "program": "The DFT code, with our own scripts for the modes and their slopes", "known_error": "In our only test on a metal, Sb, the slope was nearly twice the measured one, while in 14 insulators without moments, half of 62 measured slopes, all under 10 cm⁻¹ per GPa, were met within 0.4."}, "notes": ["A Grüneisen parameter is −d ln ν/d ln V, and a slope is that times the frequency over the bulk modulus, both at zero pressure and 0 K.", "In our tests, two codes' Grüneisen parameters differed by up to 0.15 for lines above 170 cm⁻¹, and mostly by up to 0.4 for those from 90 to 150, and none under 90 was compared. For a line near 90 cm⁻¹ that pressure softens fast, they were −5.9 and −4.4.", "The k-points can move a metal's low modes far: in our tests a denser mesh raised one by half in one metal, and made a large imaginary one real in another.", "Wavevectors q are in the reciprocal axes of the conventional cell.", "The values leave out spin–orbit coupling.", "The remaining notes are on the crystal's structure and ground state.", "A real form can lie above another if it is made at high pressure or temperature. DFT can also misrank two forms, as r²SCAN puts rutile above anatase, and hcp Co above bcc."], "caution": "Some of these results are doubtful; see the notes after them.", "values": {"highest_mode_slope_cm-1_per_GPa": 5.6, "highest_mode_gruneisen_parameter": 1.87, "least_gruneisen_parameter_of_modes_from_50_cm-1": 0.3, "modes": [{"frequency_cm-1": 83, "symmetry": "Bg", "allowed_in": "Raman", "gruneisen_parameter": 0.4, "slope_cm-1_per_GPa": 0.4, "kinetic_energy_and_motion": "Te 81%, Nb 19%"}, {"frequency_cm-1": 85, "symmetry": "Ag", "allowed_in": "Raman", "gruneisen_parameter": 3.2, "slope_cm-1_per_GPa": 3.4, "kinetic_energy_and_motion": "Te 53%, Nb 47%"}, {"frequency_cm-1": 107, "symmetry": "Eg", "allowed_in": "Raman", "gruneisen_parameter": 0.9, "slope_cm-1_per_GPa": 1.2, "kinetic_energy_and_motion": "Te 77%, Nb 23%"}, {"frequency_cm-1": 114, "symmetry": "Eu", "allowed_in": "infrared", "gruneisen_parameter": 1.9, "slope_cm-1_per_GPa": 2.7, "kinetic_energy_and_motion": "Nb 55%, Te 45%"}, {"frequency_cm-1": 128, "symmetry": "Ag", "allowed_in": "Raman", "gruneisen_parameter": 2.0, "slope_cm-1_per_GPa": 3.2, "kinetic_energy_and_motion": "Te 53%, Nb 47%"}, {"frequency_cm-1": 136, "symmetry": "Bg", "allowed_in": "Raman", "gruneisen_parameter": 3.0, "slope_cm-1_per_GPa": 5.0, "kinetic_energy_and_motion": "Nb 80%, Te 20%"}, {"frequency_cm-1": 141, "symmetry": "Bu", "allowed_in": "neither Raman nor infrared", "gruneisen_parameter": 1.6, "slope_cm-1_per_GPa": 2.8, "kinetic_energy_and_motion": "Te 99%"}, {"frequency_cm-1": 143, "symmetry": "Au", "allowed_in": "infrared", "gruneisen_parameter": 0.3, "slope_cm-1_per_GPa": 0.5, "kinetic_energy_and_motion": "Nb 74%, Te 26%"}, {"frequency_cm-1": 163, "symmetry": "Ag", "allowed_in": "Raman", "gruneisen_parameter": 2.2, "slope_cm-1_per_GPa": 4.5, "kinetic_energy_and_motion": "Nb 61%, Te 39%; stretches Nb–Te"}, {"frequency_cm-1": 164, "symmetry": "Eu", "allowed_in": "infrared", "gruneisen_parameter": 2.0, "slope_cm-1_per_GPa": 4.1, "kinetic_energy_and_motion": "Te 53%, Nb 47%"}, {"frequency_cm-1": 172, "symmetry": "Bg", "allowed_in": "Raman", "gruneisen_parameter": 2.35, "slope_cm-1_per_GPa": 5.0, "kinetic_energy_and_motion": "Te 73%, Nb 27%"}, {"frequency_cm-1": 172, "symmetry": "Bu", "allowed_in": "neither Raman nor infrared", "gruneisen_parameter": 0.79, "slope_cm-1_per_GPa": 1.7, "kinetic_energy_and_motion": "Nb 99%"}, {"frequency_cm-1": 190, "symmetry": "Ag", "allowed_in": "Raman", "gruneisen_parameter": 3.38, "slope_cm-1_per_GPa": 8.0, "kinetic_energy_and_motion": "Te 55%, Nb 45%; stretches Nb–Te"}, {"frequency_cm-1": 199, "symmetry": "Eg", "allowed_in": "Raman", "gruneisen_parameter": 1.06, "slope_cm-1_per_GPa": 2.6, "kinetic_energy_and_motion": "Nb 77%, Te 23%; stretches Nb–Te"}, {"frequency_cm-1": 207, "symmetry": "Au", "allowed_in": "infrared", "gruneisen_parameter": 0.52, "slope_cm-1_per_GPa": 1.3, "kinetic_energy_and_motion": "Nb 78%, Te 22%; stretches Nb–Te"}, {"frequency_cm-1": 213, "symmetry": "Eu", "allowed_in": "infrared", "gruneisen_parameter": 1.86, "slope_cm-1_per_GPa": 4.9, "kinetic_energy_and_motion": "Nb 64%, Te 36%; stretches Nb–Te"}, {"frequency_cm-1": 230, "symmetry": "Eu", "allowed_in": "infrared", "gruneisen_parameter": 0.53, "slope_cm-1_per_GPa": 1.5, "kinetic_energy_and_motion": "Nb 86%; stretches Nb–Te"}, {"frequency_cm-1": 243, "symmetry": "Bg", "allowed_in": "Raman", "gruneisen_parameter": 1.87, "slope_cm-1_per_GPa": 5.6, "kinetic_energy_and_motion": "Nb 74%, Te 26%; stretches Nb–Te"}], "bulk_modulus_GPa": 81, "percent_change_of_axes_for_1_percent_of_volume": {"a": 0.21, "c": 0.58}}, "structure": {"cell": {"a": 10.377, "c": 3.709}, "sites": [["Nb", "2a", 0, 0, 0], ["Nb", "8h", 0.3131, 0.382, 0], ["Te", "8h", 0.0624, 0.2844, 0]], "relaxed_in": "r²SCAN", "starting_structure": "a measured one from the Crystallography Open Database"}, "ground_state": {"method": "r²SCAN", "program": "dft", "energy_above_hull_meV_per_atom": 17, "magnetic_order": "none"}, "notes_on_the_results": {"notes": ["If it's really a metal, free electrons largely hide the infrared lines.", "Its harmonic spectrum, by frozen waves, has a mode of 55i cm⁻¹ at q = (1/2, 0, 1/2), so the crystal may distort at 0 K, and all of this is for the undistorted structure.", "The remaining notes are on the crystal's structure and ground state.", "The crystal lies 17 meV per atom above another structure of this formula, one from the Materials Project in space group I4/m too, with much the same sites but 8% larger in volume."]}, "run_times": {"this_property": ["r²SCAN relaxation in a fixed cell, 7 runs (9 atoms, 648 k-points): from 18 s (5 steps) to 24 s (4 steps) on 16 vCPUs (AMD EPYC), summing to 2.5 min.", "r²SCAN DFPT Γ-point phonons with their ground state, 3 runs (9 atoms, 648 k-points): 53 to 59 min each on 16 vCPUs (AMD EPYC), summing to 2.8 h.", "Together these used 45 vCPU-hours."]}}